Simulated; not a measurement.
{"formula": "Lu2Ti2O7", "space_group": "Fd-3m", "property": "a calculation that gave no result", "of": {"calculation": "a search for hops in a learned potential", "settings": {"ion": "O", "by": "vacancy"}}, "method": {"name": "a search for hops in a learned potential, for the crystal as relaxed in r²SCAN", "program": "UPET 0.3.1, and the DFT code"}, "notes": ["The remaining notes are on the crystal's structure and ground state.", "A real form can lie above another if it is made at high pressure or temperature. DFT can also misrank two forms, as r²SCAN puts rutile above anatase, and hcp Co above bcc.", "In a wide-gap oxide of Ti, V, Nb, Ta, Mo or W, the gap in r²SCAN is typically 0 to 15% below the measured edge of absorption, by our tests."], "structure": {"origin_choice": 2, "cell": {"a": 9.999}, "sites": [["Lu", "16c", 0, 0, 0], ["Ti", "16d", 0.5, 0.5, 0.5], ["O", "8a", 0.125, 0.125, 0.125], ["O", "48f", 0.4179, 0.125, 0.125]], "relaxed_in": "r²SCAN", "starting_structure": "a calculated one from the Materials Project"}, "ground_state": {"method": "r²SCAN", "program": "dft", "energy_above_hull_meV_per_atom": 19, "magnetic_order": "none"}, "notes_on_the_results": {"notes": ["No barrier is given for O by vacancies, since the search in the learned potential failed to reach the saddle of a hop that may decide the barrier, and a second search, in PET-OMat, gave no sound path either. So DFT had no sound path to calculate. The search ran in the learned potential PET-MAD, in a supercell of 88 atoms that repeats every 10.0 Å, with the crystal's lattice held. The vacancy and its saddles were then relaxed again in a cell of 176 atoms (14.1 Å), whose energies are given. The potential has no notion of charge. The vacancy is split, with one O between two empty sites, O2 and O2, that lie 2.93 Å apart (that O has 3 Ti at 1.88 to 2.12 Å and 5 O at 2.41 to 2.79 Å). It is 0.48 eV higher at O2 and 3.88 eV higher at O1. Energies are counted from the vacancy's lowest form. The vacancy's lowest hops are one from the split form on O2/O2 to the split form on O2/O2, in which 3 atoms move together, by 2.57, 1.77 and 1.70 Å, with its saddle at 0.28 eV; one from the split form on O2/O2 to the split form on O2/O2, in which 3 atoms move, but not in step, by 2.57, 1.77 and 1.70 Å, at 0.32 eV; one from the split form on O2/O2 to O2, of 1.70 Å, at 0.48 eV in the smaller cell; one from the split form on O2/O2 to O2, in which 2 atoms move, but not in step, by 2.57 and 1.70 Å, at 0.63 eV. A saddle that is given only for the smaller cell couldn't be followed into the larger. Of 24 candidate hops, 7 were followed to a saddle, and 3 of those proved to be several hops in a row. As the potential relaxes them, without DFT, the hops that it followed to a saddle cross the crystal in the (1 −1 1) plane at 0.28 eV, which is at best an upper limit. That figure doesn't count as a value. Halfway along, and roughly relaxed by the potential in the smaller cell, one hop whose saddle wasn't reached lies at 0.30 eV. The search broke down there, so that is no result. The search was then repeated with PET-OMat as the potential. As the potential relaxes them, without DFT, the hops that it followed to a saddle cross the crystal in all three directions at 0.30 eV, which is at best an upper limit. That figure doesn't count as a value. Halfway along, and roughly relaxed by the potential in the smaller cell, one hop whose saddle wasn't reached lies at 0.41 eV. The search broke down there, so that is no result. Every barrier, place, length and energy here, but the perfect crystal's, comes from structures that the learned potential relaxed and DFT didn't. Fixed settings of the search for hops, unless a run says otherwise: BFGS relaxes the defect's forms to 0.015 eV/Å or for 150 steps, whichever comes first. Each hop is first relaxed halfway along, in up to 5 of the roomiest ways past the atoms in between. Only hops that may bear on a barrier, and a few more, get a band, by one of those ways. Another way gets one only if its middle lies below that band's top, so a lower way can be missed. A band starts with 5 to 9 images between its ends, and has springs of 1 eV/Å² and the improved tangent. FIRE moves it to 0.3 eV/Å or for 25 steps, and then, with its top image climbing and looser limits for the others, to 0.04 eV/Å or for 80 steps. A band that passes a resting place is split there. A top image that hasn't settled is then moved on its own, by BFGS. A hop is given up if its ends relax to other places, if over 0.12 eV/Å is left on its top image, or if an atom jumps over 2.2 Å between images. In a larger cell BFGS relaxes each form and saddle to 0.01 eV/Å or for 110 steps, with a saddle kept from moving along its band. Any band still running 120 minutes into the search is stopped, and so is any relaxation at 180 minutes. Within one search, any second potential only recalculates the energies, with no atom moved, and its figures aren't given here.", "The remaining notes are on the crystal's structure and ground state.", "The crystal lies 19 meV per atom above another structure of this formula, one built by analogy with a form of Tb₂Ti₂O₇, in space group P2_1."]}, "run_times": {"this_calculation": ["The learned potential PET-MAD, relaxations and nudged elastic bands for a vacancy's hops, then single points of the smaller cell in PET-OMat (87 atoms, at least 7 paths, minima and saddles relaxed again with 175 atoms): 25 min on 16 vCPUs (AMD EPYC).", "The learned potential PET-OMat, relaxations and nudged elastic bands for a vacancy's hops, then single points of the smaller cell in PET-MAD (87 atoms, at least 9 paths, minima and saddles relaxed again with 175 atoms): 35 min on 16 vCPUs (Intel Xeon).", "Together these used 16 vCPU-hours."]}}